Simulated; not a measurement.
{"material": "amorphous Zr₄₇Cu₃₁Al₁₃Ni₉", "nominal_atomic_percent": {"Al": 13.0, "Cu": 31.0, "Ni": 9.0, "Zr": 47.0}, "how_its_cells_were_made": "The learned potential PET-MAD-S 1.6 cooled 6 melts of about 100 atoms (starting temperature 2000 to 2300 K) at 22 to 25 K/ps, with its pressure corrected to DFT's, to 45% of their starting temperature, and then to 300 K in a few ps. VASP, in r²SCAN at one k-point, without spin, then relaxed each glass's atoms and volume at 0 K. So fast a quench leaves more disorder than a real glass has, and the composition may really crystallise or unmix.", "cell": "Number 3 of 6. One cell's values scatter about the glass's.", "atoms_in_the_cell": {"Al": 13, "Cu": 31, "Ni": 9, "Zr": 47}, "structure": {"method": "A learned potential's quench, relaxed in r²SCAN by VASP.", "cubic_cell_side_angstrom": 12.047, "positions_angstrom": {"Al": [[10.27, 7.33, 1.32], [0.23, 11.21, 0.21], [5.42, 10.14, 5.88], [7.9, 0.96, 7.79], [5.33, 5.44, 2.85], [10.32, 8.82, 7.02], [0.79, 3.28, 9.08], [9.73, 3.59, 3.25], [11.97, 2.38, 2.01], [9.71, 11.62, 0.38], [2.96, 9.87, 0.47], [7.93, 1.72, 3.26], [1.69, 9.69, 4.59]], "Cu": [[9.05, 11.49, 2.81], [5.02, 0.09, 4.29], [2.92, 11.7, 8.12], [4.44, 11.93, 1.75], [0.84, 0.76, 8.94], [11.27, 6.61, 7.57], [3.16, 11.43, 5.73], [2.34, 3.3, 2.45], [9.63, 8.93, 11.37], [0.07, 8.01, 2.84], [1.18, 8.38, 8.02], [10.55, 6.6, 10.97], [1.23, 10.14, 2.23], [3.54, 3.39, 7.66], [8.03, 4.47, 10.61], [11.31, 8.47, 9.39], [4.88, 10.25, 8.4], [11.47, 0.02, 2.29], [7.21, 5.33, 8.44], [3.18, 9.12, 6.83], [7.05, 4.02, 3.91], [2.67, 6.36, 11.65], [10.79, 9.76, 1.58], [6.25, 7.88, 2.93], [6.58, 10.54, 3.23], [3.82, 2.15, 5.26], [10.49, 7.26, 4.76], [6.27, 2.02, 5.14], [9.53, 1.8, 1.37], [7.96, 10.86, 10.9], [0.37, 6.16, 0.67]], "Ni": [[5.15, 1.77, 11.95], [9.87, 11.2, 6.71], [1.23, 4.84, 7.39], [0.79, 2.84, 4.31], [6.65, 6.27, 4.94], [6.47, 0.48, 9.67], [2.96, 4.56, 9.8], [5.65, 9.99, 0.87], [8.2, 3.18, 8.38]], "Zr": [[4.33, 7.35, 4.98], [4.64, 11.38, 10.87], [10.79, 1.18, 4.67], [5.69, 4.4, 6.35], [10.2, 4.44, 9.04], [10.84, 9.97, 4.31], [1.59, 10.64, 10.03], [4.8, 7.52, 0.74], [7.69, 6.52, 0.16], [10.64, 1.46, 7.8], [5.28, 6.02, 10.18], [11.37, 4.27, 5.9], [5.14, 0.82, 7.24], [5.92, 3.04, 9.67], [0.45, 10.9, 6.86], [0.49, 8.48, 11.87], [6.96, 0.33, 0.93], [3.34, 6.16, 7.56], [2.55, 6.87, 2.46], [5.96, 7.71, 7.56], [1.04, 7.15, 5.53], [11.59, 1.65, 11.17], [2.39, 0.99, 0.65], [8.55, 3.06, 5.87], [8.72, 7.48, 9.25], [8.08, 9.29, 1.48], [8.8, 6.08, 6.42], [7.24, 3.61, 1.13], [1.28, 3.89, 12.0], [7.84, 11.8, 5.23], [7.66, 10.28, 8.01], [4.91, 2.33, 2.79], [4.22, 4.18, 0.4], [10.22, 4.38, 0.47], [7.84, 8.73, 5.07], [12.01, 5.29, 3.09], [3.35, 8.38, 9.73], [1.9, 0.49, 3.66], [8.67, 1.65, 10.56], [10.45, 11.0, 9.67], [6.37, 8.82, 10.56], [2.72, 4.63, 4.86], [8.48, 6.15, 3.12], [4.02, 9.81, 3.16], [0.88, 6.17, 9.67], [1.57, 1.88, 6.59], [3.15, 1.92, 9.95]]}}, "density": {"method": "The volume that VASP's r²SCAN gave after the learned potential's quench.", "known_error": "Against 31 measured amorphous metals it was 3% high on average, and its root-mean-square error in a change was 9%.", "g_per_cm3": 6.78}, "resistivity": {"method": "Calculated by the Kubo–Greenwood formula, in r²SCAN without spin, by our plane-wave PAW DFT code, at 500 eV on a shifted 3×3×3 mesh. The formula's delta function is broadened to a half-width of 0.1 eV at 1/e of its height. The conductivity is averaged over the axes. The structure is VASP's relaxed one, with no thermal motion, so the temperature enters only by the Fermi function. Spin–orbit coupling, localisation beyond the cell, and a real sample's impurities, voids and surfaces are left out.", "known_error": "It narrowly missed our bar on 93 measured amorphous metals with under 40% of Mn, Fe and Co. It was about 10% low on average, and the root-mean-square error of the logarithm was 26% (32% among films), against 53% for one constant. By a split made afterwards, the 71 that are based on transition metals give 21% against 28%, with 83% of clearly different pairs in the right order, where our bar is 85%. All ten that measure over 300 µΩ cm came out at 0.4 to 0.7 of that. Only one of the 93 held nitrogen, and none was a boride or phosphide of an early transition metal.", "at_300_k_microohm_cm": 186.0, "at_other_broadenings_microohm_cm": {"0.05 eV": 197.0, "0.2 eV": 184.0, "0.4 eV": 177.0}, "notes_on_the_results": {"cautions": ["Among the checked alloys that were calculated at 100 to 200 µΩ cm, one constant did as well as this method (22%), so a small difference from another such alloy may not be real."]}}, "density_of_states": {"method": "Our sums over the same levels, in r²SCAN without spin, by our plane-wave PAW DFT code, each broadened by exp(−x²/s²) with s = 0.15 eV, and counting both spins.", "known_error": "It wasn't checked against measurements. A measured Sommerfeld coefficient is larger than the bare one, by the electrons' coupling to vibrations and spins.", "at_the_fermi_level_per_ev_and_atom": 0.74}, "run_times": ["r²SCAN ground state and Kubo–Greenwood sums in our DFT code (100 atoms): 372 s on 16 vCPUs (AMD EPYC)."]}